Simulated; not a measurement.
{"formula": "AgPtGaO4", "space_group": "Imma", "property": "refractive index and optical absorption", "method": {"name": "r²SCAN by independent particles, moved to HSE06's gap, without excitons, local fields, phonons or spin–orbit coupling", "program": "dft", "known_error": "In our tests on 54 crystals with direct gaps over 1.2 eV, it missed the refractive index measured below the gap by 3% on average, while Abbe numbers were about a quarter too high, and absorption near the edge was often only half the measured."}, "notes": ["If p, d or f levels of Pt form a band edge, spin–orbit coupling mixes them, which can brighten a weak or forbidden transition, though not one that parity forbids.", "The onsets share the error of HSE06's gap. We have no test on such crystals, and in our tests on nine compounds of Pd, Pt or Ir without moments, none an oxide, fluoride or chloride, HSE06 missed the measured gap by 0.3 eV on average, either way.", "Coordinates of k are in the reciprocal axes of the conventional cell.", "The remaining notes are on the crystal's structure and ground state.", "r²SCAN puts Cu's and Ag's filled d levels too high, so such a compound's gap is typically 0.8 to 1.5 eV too narrow, and can close."], "caution": "Some of these results are doubtful; see the notes after them.", "values": {"refractive_index_at_long_wavelengths": 2.41, "electronic_permittivity": 5.79, "refractive_index_at_589_nm": 2.59, "refractive_index_at_589_nm_by_polarisation": {"along a": 2.51, "along b": 2.7, "along c": 2.57}, "birefringence_at_long_wavelengths": 0.172, "birefringence_at_589_nm": 0.193, "abbe_number": null, "onset_of_direct_absorption_at_1_per_μm_eV": 2.68, "onset_above_band_gap_eV": 0.53, "onset_of_direct_absorption_at_10_per_μm_eV": 2.98, "direct_absorption_at_589_nm_per_μm": 0, "efficiency_of_an_ideal_solar_cell_0.5_μm_thick_by_direct_absorption_percent": 7.3}, "structure": {"cell": {"a": 6.01, "b": 6.388, "c": 8.816}, "sites": [["Ag", "4e", 0, 0.25, 0.6455], ["Pt", "4a", 0, 0, 0], ["Ga", "4c", 0.25, 0.25, 0.25], ["O", "8h", 0, 0.0474, 0.2292], ["O", "8i", 0.2114, 0.25, 0.0204]], "relaxed_in": "r²SCAN", "starting_structure": "a calculated one from the Alexandria database"}, "ground_state": {"method": "r²SCAN", "program": "dft", "energy_above_hull_meV_per_atom": 46, "magnetic_order": "none"}, "notes_on_the_results": {"notes": ["Every transition is moved up by 1.12 eV, which makes the least direct gap 2.54 eV, as in HSE06. The band gap in HSE06 is 2.16 eV, and without phonons nothing is absorbed between the two.", "The transition across r²SCAN's least direct gap, at a point near k = (0, 0, 0.89), is forbidden or nearly so: its Kane energy 2|p|²/m is under 0.01 eV. The first transition at that point whose mean Kane energy is 1 eV or more lies 2.71 eV higher.", "The polarisations' onsets lie close together: their spread, from where one reaches 1 per μm to where all do, is 0.07 eV.", "Up to 10 eV, the mean ε₂, smoothed by 0.1 eV, has peaks of 5.3 at 4.0 eV, 7.4 at 6.8 eV and 4.4 at 8.4 eV.", "The mean index rises by 0.2388 from 656 to 486 nm, for an Abbe number of 6.7, which doesn't count, since the crystal absorbs at or near those wavelengths.", "Sunlight (AM1.5G) offers 11.4 mA/cm² above the band gap of 2.16 eV, of which a film 500 nm thick on a mirror, with no reflection at its front, absorbs 4.3 by direct transitions. With only the radiative loss of a perfect absorber with that gap, a film's efficiency would be 7.3%. With so indirect a gap a real film also absorbs with a phonon's help, as silicon does, and could be far more efficient.", "Spin–orbit coupling, which is left out, widens the least direct gap by 0.06 eV, and may move the onsets by as much."]}, "run_times": {"this_property": ["HSE06 single point with band energies (14 atoms, 108 k-points, bands at 8 k-points): 38 s on 16 vCPUs (AMD EPYC).", "r²SCAN single point with independent-particle optics (14 atoms, 5×5×5 k-mesh, 123 bands, k·p interpolation between the k-points): 73 s on 4 vCPUs (AMD EPYC).", "r²SCAN single point with independent-particle optics (14 atoms, 5×5×5 k-mesh, 1 k-point for the optics, 28 empty bands): 15 s on 4 vCPUs (AMD EPYC).", "Together these used 16 vCPU-minutes."]}}